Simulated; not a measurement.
{"formula": "NaWBr6", "space_group": "C2/c", "property": "band gap", "method": {"name": "HSE06, without phonons or spin–orbit coupling", "program": "dft", "known_error": "In our one test on a magnet of a 4d or 5d metal HSE06's gap was about 2 eV wider than the measured one, and in 44 magnetic insulators of 3d metals it missed by 0.7 eV on average."}, "notes": ["Spin–orbit coupling, which is left out, may change this gap.", "An atomic sphere holds only a third to three quarters of a 4d or 5d ion's spin.", "Coordinates of k are in the reciprocal axes of the conventional cell.", "The remaining notes are on the crystal's structure and ground state.", "The magnetic orders were compared without spin–orbit coupling, which is strong on W, and can change which is lowest.", "r²SCAN+U+rVV10 can choose the wrong magnetic order, or give one to a crystal that really has none."], "caution": "The crystal's structure or ground state is in some doubt; see the notes after the results.", "structure": {"cell": {"a": 9.81, "b": 9.601, "c": 10.211, "beta": 89.49}, "sites": [["Na", "4e", 0, 0.5107, 0.25], ["W", "4c", 0.25, 0.25, 0], ["Br", "8f", 0.0172, 0.1827, 0.0673], ["Br", "8f", 0.181, 0.5038, -0.001], ["Br", "8f", 0.1844, 0.2266, 0.7636]], "relaxed_in": "r²SCAN+U+rVV10 (U = 3 eV on W)", "starting_structure": "a calculated one from the Alexandria database"}, "values": {"band_gap_eV": 1.12, "gap_type": "indirect", "valence_top_at": "zone-boundary point k = (0.5, 0.5, 0)", "conduction_bottom_at": "Γ", "least_direct_gap_eV": 1.2, "least_direct_gap_at": "zone-boundary point k = (0, 0, 0.5)", "band_gap_with_spin_orbit_eV": null, "sizes_of_the_largest_moments_within_atomic_spheres_μB": {"W": 0.67}}, "ground_state": {"method": "r²SCAN+U+rVV10", "program": "dft", "energy_above_hull_meV_per_atom": 25, "band_gap_eV": 1.09, "band_gap_with_spin_orbit_eV": 1.04, "magnetic_order": "antiferromagnetic"}, "notes_on_the_results": {"notes": ["HSE06 with spin–orbit coupling isn't set up here for magnets. The change that the coupling makes in r²SCAN+U+rVV10 would leave a gap of 1.07 eV, but what it does to this partly filled shell there needn't hold in HSE06.", "The remaining notes are on the crystal's structure and ground state.", "The gap in r²SCAN+U+rVV10 may be too narrow, but a U on Mo or W can also open a gap in a crystal that is really a metal."]}, "run_times": {"this_property": ["HSE06 single point with band energies, 2 runs (16 atoms, 16 k-points, spin-polarised): 92 s (bands at 5 k-points) and 1.8 min (bands at 6 k-points) on 16 vCPUs (Intel Xeon).", "PBEsol+U single point, 2 runs (16 atoms, 9 k-points, spin-polarised): 15 to 18 s each on 4 vCPUs (Intel Xeon).", "PBEsol+U search for the lowest filling of the orbitals (16 atoms, 9 k-points, spin-polarised, light settings): 88 s on 4 vCPUs (Intel Xeon).", "Together these used 61 vCPU-minutes."]}}